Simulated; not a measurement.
{"material": "Y on CdS(10-10)", "family": "semiconductors under one contact", "design": {"semiconductor": "CdS", "face": "(10-10)", "contact": "Y"}, "name": "Y on CdS(10-10)", "semiconductor": "CdS", "semiconductor_face": "(10-10)", "contact": "Y", "contact_structure": "hcp", "contact_space_group": "P6_3/mmc", "spin": "none, so any magnetic order is left out", "terminating_element": null, "segregated_element": null, "method": "Periodic cells of alternating semiconductor and contact, each with two interfaces and its own orientation of the contact, which takes the strain. The learned potential PET-MAD chose each cell's endings and arrangement. Our DFT code then relaxed all but the semiconductor's middle in r²SCAN (PAW, 480 eV). A barrier joins r²SCAN's Fermi level to the bulk's HSE06 band edges through the electrostatic potential in that middle, with spin–orbit coupling in the valence edge. It and the interface energy are means of the cell's two interfaces. The interface energy is against the bulk semiconductor and the strained contact, whose strain energy is the learned potential's, at the chemical potentials given, which are in the middle of any range that is left free, and against the pure element for any added atoms. That with no reservoir has each cell at the potentials that favour it least, of those that the two crystals allow. A relaxation has settled once its forces are under 0.12 eV/Å and the next step promises under 0.03 eV, or once they are under 0.35 eV/Å and two steps have gained under 0.03 eV.", "check_against_measurements": {"summary": "The calculated electron barriers were compared with 84 published values, for cleanly laid metals and a few silicides on 16 semiconductors, and their difference between two semiconductors under one contact was 0.42 eV off (root mean square), or 0.38 eV without two partly finished cases. Diamond, SiC, GaN and ZnO were then set aside, as their barriers had been 0.6 to 1.2 eV off in separate checks of changing the contact, and on the other eleven it was 0.30 eV off, against 0.58 eV for predicting none, with barriers that were 0.16 eV too low on average, and nearly 0.4 eV on ZnS, ZnTe and CdTe. The difference between two contacts on one III–V crystal was worse than predicting none, and so was that between two nitrides or other such compounds on Si or Ge. On Ge, counting a later comparison, six of the seven contacts that were calculated under 0.35 eV measure 0.49 to 0.60. The ordered alloys, InAs, GaSb, AlSb, AlP, BP, BAs, BeTe, CdSe, the polar faces of CdS, compound contacts on any of these but Si and Ge, hole barriers, interface energies and the effect of changing the face are unchecked.", "properties": {"electron barrier": {"bar": "missed, with an error in a change of 0.42 eV, against a bar of 0.40 and 1.50 for predicting no change, once two partly finished cases are counted", "least_change_taken_as_resolved": "0.45 eV"}}, "failed": {"a barrier's change between two contacts on one III–V crystal": "an error in a change of 0.22 eV, against a bar of 0.40 and 0.17 for predicting no change", "a barrier's change between two nitrides or other such compounds on Si or Ge": "an error in a change of 0.36 eV, against a bar of 0.40 and 0.26 for predicting no change"}}, "notes": ["every interface is clean and at 0 K; the search lets the outer 3 to 4 Å of each crystal mix, which for a reactive metal can take up most or all of the contact, as that may be only 11 Å thick", "the search is short and can miss the lowest arrangement, and the barriers have no image lowering or band bending", "the k-mesh is shifted to leave out the zone's centre, so states at a band's very edge aren't sampled; a negative barrier means that the Fermi level lies in the band, and its size is rough", "VASP supplied the band edges' small steps from the k-mesh to the true extrema, and the spin–orbit shift"], "caution": "Some of these results are doubtful; see the notes after them.", "electron_barrier_eV": 0.04, "hole_barrier_eV": 2.12, "hse06_band_gap_eV": 2.16, "interface_energy_J_per_m2": -4.45, "interface_energy_with_no_reservoir_J_per_m2": -3.84, "values_are": "means over the cells", "cells_without_a_result": 0, "barrier_standard_error_eV": 0.14, "barrier_standard_error_is": "from the 0.14 eV by which such a contact's cells usually scatter", "chemical_potentials_against_the_elements_eV": {"Cd": -0.81, "S": -0.81, "Y": 0.0}, "cells": [{"contact_face": "(10-10)", "contact_strains_percent": [5.6, -4.3], "area_angstrom2": 84.8, "formula": "Cd41S49Y36", "electron_barrier_eV": 0.04, "hole_barrier_eV": 2.12, "interface_energy_J_per_m2": -4.45, "rough_electron_barriers_at_the_semiconductors_upper_and_lower_faces_from_the_field_in_its_middle_eV": [-0.05, 0.14], "depth_of_the_deepest_atom_whose_bonding_differs_from_the_bulks_angstrom": 3.8, "k_mesh": [4, 2, 1], "largest_force_eV_per_angstrom": 0.07, "relaxation_settled": true, "thickest_mixed_layer_angstrom": 7.8, "contact_atoms": 36, "contact_atoms_over_3.6_angstrom_from_the_semiconductors": 0, "structure_from_the_learned_potential": {"lattice_angstrom": [[0.0, 6.778, 0.0], [-12.511, 0.0, 0.0], [6.067, 2.699, 38.385]], "species": ["Cd", "Y", "Y", "Cd", "S", "S", "Y", "S", "Cd", "Y", "Y", "Y", "Y", "S", "S", "S", "S", "S", "S", "Y", "Y", "Y", "Y", "Y", "S", "Cd", "S", "Cd", "Cd", "Cd", "Cd", "S", "Cd", "S", "S", "Cd", "Cd", "Cd", "S", "Cd", "S", "Cd", "S", "Cd", "S", "Cd", "S", "Cd", "S", "Cd", "S", "Cd", "S", "Cd", "S", "Cd", "S", "Cd", "S", "Cd", "S", "Cd", "S", "Cd", "S", "Cd", "S", "Cd", "S", "Cd", "S", "Cd", "S", "Cd", "S", "Cd", "S", "Cd", "S", "Cd", "S", "Cd", "S", "Cd", "S", "Cd", "Cd", "S", "Cd", "S", "S", "Cd", "Cd", "Cd", "S", "Y", "Y", "Y", "S", "S", "Y", "S", "S", "Y", "S", "Y", "S", "Y", "Y", "Y", "Y", "Y", "Y", "S", "Y", "Y", "Y", "Y", "Y", "Y", "Y", "Y", "Y", "Y", "Y", "Y"], "cartesian_positions_angstrom": [[-8.105, 1.291, -20.483], [-6.264, 6.487, -17.667], [-3.058, 5.484, -17.628], [-9.39, 4.024, -17.035], [-4.048, 0.547, -15.936], [-5.604, 4.137, -16.252], [-1.25, 0.897, -15.358], [-2.25, 3.605, -15.572], [-11.109, 5.872, -15.203], [-4.181, 5.239, -14.316], [-9.63, 1.85, -14.939], [-7.842, 5.387, -14.708], [-6.009, 1.857, -14.647], [-12.027, 2.494, -13.835], [-2.16, 6.572, -13.007], [-7.938, 3.111, -13.182], [-6.049, 6.338, -12.817], [-9.596, 6.706, -12.927], [-4.26, 2.958, -12.845], [-1.505, 3.889, -12.709], [-12.15, 0.556, -11.913], [-10.334, 4.178, -12.401], [-4.077, 0.79, -11.224], [-6.213, 3.98, -11.05], [0.15, 4.97, -10.872], [-8.874, 0.782, -10.344], [-6.37, 1.474, -10.021], [-1.582, 2.282, -9.929], [-3.331, 4.776, -9.953], [-8.905, 4.676, -9.701], [-11.144, 2.526, -9.664], [-6.283, 4.405, -8.119], [-2.156, 0.058, -8.197], [-10.457, 4.134, -7.625], [-2.05, 4.138, -7.742], [-10.428, 6.774, -7.963], [-6.217, 0.159, -7.718], [-8.19, 3.403, -6.596], [-8.363, 0.868, -6.599], [-4.251, 3.447, -6.646], [-4.118, 0.896, -6.597], [-12.584, 3.176, -6.472], [-12.546, 0.664, -6.711], [-4.17, 0.003, -4.214], [-4.17, 4.226, -4.214], [-12.511, 0.003, -4.214], [-12.511, 4.226, -4.214], [-8.341, 0.003, -4.214], [-8.341, 4.226, -4.214], [-6.256, 3.392, -3.01], [-6.256, 0.837, -3.01], [-2.085, 3.392, -3.01], [-2.085, 0.837, -3.01], [-10.426, 3.392, -3.01], [-10.426, 0.837, -3.01], [-2.085, 0.003, -0.602], [-2.085, 4.226, -0.602], [-10.426, 0.003, -0.602], [-10.426, 4.226, -0.602], [-6.256, 0.003, -0.602], [-6.256, 4.226, -0.602], [-4.17, 3.392, 0.602], [-4.17, 0.837, 0.602], [-12.511, 3.392, 0.602], [-12.511, 0.837, 0.602], [-8.341, 3.392, 0.602], [-8.341, 0.837, 0.602], [-12.511, 0.003, 3.01], [-12.511, 4.226, 3.01], [-8.341, 0.003, 3.01], [-8.341, 4.226, 3.01], [-4.17, 0.003, 3.01], [-4.17, 4.226, 3.01], [-2.085, 3.392, 4.214], [-2.085, 0.837, 4.214], [-10.426, 3.392, 4.214], [-10.426, 0.837, 4.214], [-6.256, 3.392, 4.214], [-6.256, 0.837, 4.214], [-10.413, 0.112, 6.631], [-10.53, 4.301, 6.622], [-6.205, 0.009, 6.624], [-6.361, 4.222, 6.573], [-2.064, 0.099, 6.64], [-2.205, 4.308, 6.53], [-0.145, 3.522, 7.744], [-4.24, 3.569, 7.854], [-4.143, 0.771, 8.062], [-8.479, 3.34, 7.841], [-8.273, 0.776, 8.023], [-12.475, 0.997, 7.923], [-6.76, 4.347, 9.834], [-9.419, 5.385, 9.631], [-4.323, 3.049, 10.574], [-1.113, 4.873, 9.832], [-3.508, -0.649, 10.261], [-7.972, 1.219, 10.825], [-12.043, 0.185, 10.513], [-5.405, 0.405, 12.003], [-10.575, 2.363, 11.302], [-5.908, 4.551, 12.699], [-1.888, 1.203, 11.513], [-2.598, 4.658, 13.448], [-0.474, 3.494, 12.001], [-7.891, 2.634, 13.264], [-9.437, 4.682, 12.56], [-11.704, 5.787, 13.094], [-3.738, 2.129, 13.497], [-6.905, 0.451, 14.458], [-10.335, 1.373, 13.96], [-1.255, 0.208, 14.096], [-4.116, 5.33, 15.637], [-7.555, 3.877, 15.71], [-9.052, 4.546, 17.877], [-0.679, 3.47, 15.296], [-11.136, 5.894, 16.757], [-4.767, 2.058, 16.936], [-7.76, 6.94, 17.898], [-4.534, 5.724, 18.788], [-1.711, 7.623, 17.518], [-7.072, 3.255, 19.355], [-10.759, 2.421, 17.727], [-3.661, 2.768, 20.417], [-0.854, 5.663, 20.115], [-6.462, -0.107, 21.387], [-9.929, 4.909, 20.434]]}, "structure_relaxed_in_r2scan": {"lattice_angstrom": [[0.0, 6.778, 0.0], [-12.511, 0.0, 0.0], [6.256, 2.507, 38.508]], "species": ["Cd", "Y", "Y", "Cd", "S", "S", "Y", "S", "Cd", "Y", "Y", "Y", "Y", "S", "S", "S", "S", "S", "S", "Y", "Y", "Y", "Y", "Y", "S", "Cd", "S", "Cd", "Cd", "Cd", "Cd", "S", "Cd", "S", "S", "Cd", "Cd", "Cd", "S", "Cd", "S", "Cd", "S", "Cd", "S", "Cd", "S", "Cd", "S", "Cd", "S", "Cd", "S", "Cd", "S", "Cd", "S", "Cd", "S", "Cd", "S", "Cd", "S", "Cd", "S", "Cd", "S", "Cd", "S", "Cd", "S", "Cd", "S", "Cd", "S", "Cd", "S", "Cd", "S", "Cd", "S", "Cd", "S", "Cd", "S", "Cd", "Cd", "S", "Cd", "S", "S", "Cd", "Cd", "Cd", "S", "Y", "Y", "Y", "S", "S", "Y", "S", "S", "Y", "S", "Y", "S", "Y", "Y", "Y", "Y", "Y", "Y", "S", "Y", "Y", "Y", "Y", "Y", "Y", "Y", "Y", "Y", "Y", "Y", "Y"], "cartesian_positions_angstrom": [[-8.23, 1.279, -20.376], [-6.471, 6.564, -17.616], [-3.217, 5.493, -17.793], [-9.496, 4.166, -16.834], [-4.073, 0.538, -16.013], [-5.675, 4.219, -16.273], [-1.282, 0.89, -15.462], [-2.296, 3.613, -15.647], [-11.221, 5.768, -15.016], [-4.188, 5.264, -14.38], [-9.577, 1.743, -15.051], [-7.803, 5.321, -14.587], [-5.936, 1.877, -14.643], [-11.999, 2.367, -13.892], [-2.139, 6.586, -13.071], [-7.917, 3.002, -13.173], [-5.984, 6.314, -12.776], [-9.624, 6.598, -12.98], [-4.243, 3.001, -12.847], [-1.463, 3.923, -12.858], [-12.134, 0.507, -11.87], [-10.339, 4.018, -12.405], [-3.997, 0.811, -11.257], [-6.209, 3.958, -11.042], [0.133, 4.894, -10.929], [-8.847, 0.981, -10.398], [-6.23, 1.487, -9.976], [-1.498, 2.317, -9.947], [-3.255, 4.777, -9.979], [-8.902, 4.866, -9.73], [-11.114, 2.517, -9.667], [-6.267, 4.414, -8.128], [-2.157, 0.123, -8.236], [-10.446, 4.152, -7.669], [-2.033, 4.132, -7.768], [-10.435, 6.84, -8.004], [-6.208, 0.155, -7.702], [-8.212, 3.421, -6.623], [-8.348, 0.884, -6.579], [-4.226, 3.443, -6.663], [-4.106, 0.893, -6.575], [-12.55, 3.189, -6.498], [-12.556, 0.671, -6.671], [-4.17, 0.003, -4.214], [-4.17, 4.226, -4.214], [-12.511, 0.003, -4.214], [-12.511, 4.226, -4.214], [-8.341, 0.003, -4.214], [-8.341, 4.226, -4.214], [-6.256, 3.392, -3.01], [-6.256, 0.837, -3.01], [-2.085, 3.392, -3.01], [-2.085, 0.837, -3.01], [-10.426, 3.392, -3.01], [-10.426, 0.837, -3.01], [-2.085, 0.003, -0.602], [-2.085, 4.226, -0.602], [-10.426, 0.003, -0.602], [-10.426, 4.226, -0.602], [-6.256, 0.003, -0.602], [-6.256, 4.226, -0.602], [-4.17, 3.392, 0.602], [-4.17, 0.837, 0.602], [-12.511, 3.392, 0.602], [-12.511, 0.837, 0.602], [-8.341, 3.392, 0.602], [-8.341, 0.837, 0.602], [-12.511, 0.003, 3.01], [-12.511, 4.226, 3.01], [-8.341, 0.003, 3.01], [-8.341, 4.226, 3.01], [-4.17, 0.003, 3.01], [-4.17, 4.226, 3.01], [-2.085, 3.392, 4.214], [-2.085, 0.837, 4.214], [-10.426, 3.392, 4.214], [-10.426, 0.837, 4.214], [-6.256, 3.392, 4.214], [-6.256, 0.837, 4.214], [-10.444, 0.12, 6.635], [-10.556, 4.31, 6.601], [-6.196, 0.061, 6.671], [-6.402, 4.289, 6.516], [-2.091, 0.155, 6.693], [-2.204, 4.365, 6.498], [-0.179, 3.545, 7.737], [-4.301, 3.967, 7.937], [-4.145, 0.715, 8.187], [-8.461, 3.397, 7.885], [-8.298, 0.813, 8.012], [-12.478, 1.015, 7.96], [-7.057, 4.346, 10.093], [-9.509, 5.543, 9.462], [-4.597, 3.024, 10.486], [-1.043, 4.846, 9.866], [-3.454, -0.686, 10.382], [-7.946, 1.193, 10.924], [-12.065, 0.211, 10.572], [-5.463, 0.36, 12.024], [-10.582, 2.404, 11.338], [-5.803, 4.559, 12.828], [-1.858, 1.182, 11.551], [-2.676, 4.651, 13.431], [-0.488, 3.492, 12.053], [-7.907, 2.66, 13.31], [-9.323, 4.734, 12.398], [-11.618, 5.73, 13.23], [-3.73, 2.074, 13.37], [-6.942, 0.466, 14.498], [-10.355, 1.445, 13.976], [-1.236, 0.178, 14.128], [-4.031, 5.28, 15.785], [-7.638, 3.82, 15.736], [-9.06, 4.462, 17.942], [-0.8, 3.444, 15.396], [-10.946, 5.726, 16.492], [-4.597, 1.954, 16.871], [-7.662, 6.812, 17.902], [-4.387, 5.73, 18.986], [-1.573, 7.351, 17.556], [-7.032, 3.163, 19.289], [-10.721, 2.302, 17.699], [-3.792, 2.494, 20.381], [-0.858, 5.54, 20.348], [-6.404, -0.104, 21.429], [-9.964, 4.706, 20.482]]}}], "notes_on_the_results": {"notes": ["in cell 1 the two interfaces together are rich in the semiconductor's anions, as the search could choose among a face's endings and add atoms; a real contact with fewer to draw on could have another barrier", "in cell 1 none of the contact's atoms is clear of the semiconductor's, so the Fermi level is the reacted layer's, which needn't be a metal", "at electron barriers under 0.18 eV the Fermi level is inside r²SCAN's own conduction band, whose electrons may hold the barrier up", "in its cell the two crystals have mixed, so the interface isn't abrupt: the barrier there is that of the mixed layer found, and not of the contact's own crystal and face, and the interface energy includes the heat of that reaction, as far as this thin cell and short search let it go", "the search could add or remove atoms at the chemical potentials given, as if from a reservoir, and the interface energy includes what that gained; had the two crystals been their only source, with pure elements left over, the same cells would give −3.84 J/m², or less if those elements reacted in turn", "in cell 1 the thin contact has sheared, changed its structure or lost its order, as most atoms in its middle have left its crystal's sites, and the interface energy includes what that gained", "the calculated gap is 0.2 to 0.4 eV narrower than the measured one"]}, "run_times": ["structure search with the learned potential PET-MAD, 2 runs (126 to 166 atoms): 591 to 940 s each on 16 vCPUs (AMD EPYC).", "r²SCAN relaxation in our DFT code (126 atoms): 244 s on 16 vCPUs (AMD EPYC).", "r²SCAN single point in our DFT code (126 atoms): 364 s on 16 vCPUs (AMD EPYC)."]}